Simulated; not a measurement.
{"formula": "NaCuZrS3", "space_group": "Cmcm", "property": "point defect", "of": {"defect": "Zr on Cu's site"}, "method": {"name": "r²SCAN supercell at one k-point, searched from several starting structures in PBEsol, corrected for its size, and set against HSE06's band edges", "program": "VASP 6.6.1, with our DFT code for the band edges and the permittivity, and pydefect 0.10.1 for the correction"}, "notes": ["Charges from +3 to +1 were calculated, in a supercell of 60 atoms whose images lie 9.8 Å apart. There, at one mean-value k-point, away from Γ, VASP relaxed ten defect structures with PBEsol, and then, with r²SCAN, the best at each charge that the defect held. A relaxation stops, often at its first step in the second functional, once it is predicted to gain under 4 meV more in the first or 8 meV in the second, and that gain is counted. One that runs out of steps may have up to 50 meV left. The size correction (after Kumagai and Oba) uses a static permittivity of 10 to 69 by axis.", "Where Zr has a partly filled d or f shell, its levels are less sure, since r²SCAN misplaces such a shell.", "Each charge's spin was chosen at a k-point that splits degenerate levels, and in PBEsol unless another came close there, so a higher one may be the true one. Only the nearest neighbours are listed, so longer bonds may be left out.", "The remaining notes are on the crystal's structure and ground state.", "r²SCAN puts Cu's and Ag's filled d levels too high, so such a compound's gap is typically 0.6 to 1.1 eV too narrow, and can close."], "caution": "Some of these results are doubtful; see the notes after them.", "structure": {"cell": {"a": 3.704, "b": 12.969, "c": 9.782}, "sites": [["Na", "4c", 0, 0.2501, 0.25], ["Cu", "4c", 0, 0.5302, 0.25], ["Zr", "4a", 0, 0, 0], ["S", "4c", 0, 0.9229, 0.25], ["S", "8f", 0, 0.3693, 0.5604]], "relaxed_in": "r²SCAN", "starting_structure": "a calculated one from the Materials Project"}, "values": {"host_band_gap_eV": 1.4, "stable_charges": null, "transition_levels": [{"charges": "+3/+2", "above_valence_band_eV": null, "below_conduction_band_eV": null}, {"charges": "+2/+1", "above_valence_band_eV": null, "below_conduction_band_eV": null}, {"charges": "+1/0", "above_valence_band_eV": null, "below_conduction_band_eV": null}], "formation_energy_with_fermi_level_at_valence_band_top_eV": {"+3": -0.17, "+2": null, "+1": 1.96, "0": null}, "formation_energy_with_fermi_level_in_mid_gap_eV": null, "growth_for_these_energies": {"favours_the_defect": "most", "chemical_potentials_from_elements_at_0_K_eV": {"Zr": -3.28, "Cu": 0.0}, "in_equilibrium_with": ["elemental Cu", "solid Na₂Cu₂Zr₃S₈ (structure by analogy)", "solid Na₂ZrS₃ from the Materials Project"]}, "opposite_growth": {"chemical_potentials_from_elements_at_0_K_eV": {"Zr": -5.17, "Cu": -0.24}, "in_equilibrium_with": ["solid Na₂ZrS₃ from the Materials Project", "solid CuS from the Materials Project"], "adds_to_formation_energy_eV": 1.65}, "unpaired_electrons": {"+3": 0, "+2": 1, "+1": 0}}, "ground_state": {"method": "r²SCAN", "program": "our DFT code", "energy_above_hull_meV_per_atom": 0, "magnetic_order": "none"}, "notes_on_the_results": {"notes": ["Aligned by the mean electrostatic potential, HSE06's valence-band top lies 0.52 eV below r²SCAN's, and its conduction-band bottom 0.09 eV above r²SCAN's, whose gap is 0.79 eV with the supercell's settings. Unless it is said below, a deep level stays put while those edges move, so its depth changes by that edge's shift.", "The charges' crossing (+3/+1) lies 1.07 eV above the valence-band top. The level (+1/0) isn't settled: at a charge of 0, its electron might trap itself in so polar a crystal, and no distortion that would trap it was calculated. It isn't known whether the defect can turn negative.", "At a charge of +3, it has 4 S at 2.39 Å, where Cu had 4 S at 2.27 to 2.32 Å. At a charge of +1, it has 4 S at 2.43 to 2.48 Å, where Cu had 4 S at 2.27 to 2.32 Å, and lies 0.3 Å off the site. At a charge of +2 the defect has the localised electron. 28% of its orbital is on one Zr, with 36% in all on four more Zr nearby. The first Zr's 6 bonds to S, of 2.38 to 3.47 Å, change by between −0.02 and +0.06 Å.", "The following capture's numbers are only for information, and aren't settled, since the energy of one of its two charges isn't. At a charge of +2 the defect can capture a hole from the valence-band top, which frees 0.87 eV. The atoms then move, by 1.5 amu^½ Å in mass-weighted distance, and give 0.37 eV to phonons, so the emission peaks at 0.51 eV. Of that relaxation, 0.22 eV is the correction for the cell's size, mostly for the ions' polarisation beyond it. The motion and its forces are only those within the cell. By the forces that set off that motion, the phonons' mean energy is 33 meV, and so the Huang–Rhys factor is 11. That makes the band 0.26 eV wide at half its height in the cold, and 0.34 eV at 300 K. The two states' parabolas cross 0.18 eV up, which is the classical barrier to capture without light. Any error in HSE06's gap passes into these energies.", "These further numbers aren't settled. With a calculated band mass of 0.71 free-electron masses, a hydrogen-like model would bind the electron at a charge of 0 by under 0.01 eV.", "At a charge of +2 the electron is loosely trapped. In our tests such ones came out up to 1.1 eV deeper than in HSE06, so that charge's energy and levels aren't settled. That charge may be the lowest in mid-gap, so the energy there isn't settled.", "These numbers aren't settled, and are only for information. The charges that came out stable are +3, +2, +1 and 0. With the Fermi level at the valence-band top, the formation energy came out at 0.70 eV at a charge of +2 and 3.36 eV or less at 0. A bound isn't a run's energy, but that of the next charge with a weakly bound carrier added. A localised carrier's energy is from an orbital of the distorted cell without it, and moves with its band edge from r²SCAN to HSE06. Counted from the valence-band top, the runs put the level (+3/+2) at 0.87 eV and the level (+2/+1) at 1.26 eV. In mid-gap the formation energy came out at 1.93 eV.", "With the Fermi level less than 0.06 eV above the valence-band top its energy is below zero, so it would form until it had pushed the Fermi level back."], "on_the_method": {"known_error": "This sort of defect wasn't checked systematically, but donors' levels deeper than 0.1 eV were 0.4 eV from measured ones on average, and anion vacancies' 0.6 eV; formation energies were 0.5 eV off for Schottky and Frenkel pairs, nearly all in halides, and a like calculation of neutral oxygen vacancies was 0.8 eV off."}}, "run_times": {"this_property": ["Our DFT code, r²SCAN single point (12 atoms, 48 k-points): 5 s on 4 vCPUs (AMD EPYC).", "Our DFT code, HSE06 single point with band energies (12 atoms, 96 k-points, bands at 1 k-point): 95 s on 16 vCPUs (AMD EPYC).", "Our DFT code, r²SCAN single point with band energies (12 atoms, 96 k-points, bands at 4 k-points): 12 s on 4 vCPUs (AMD EPYC).", "Our DFT code, r²SCAN DFPT Γ-point phonons, permittivity and Born charges with their ground state (12 atoms, 120 k-points, 675-point k-mesh for the density and further k-points of its own for the field's response): 2.2 min on 16 vCPUs (AMD EPYC).", "pydefect, finite-size charge corrections, 19 runs: 2 to 11 s each on 4 vCPUs, summing to 70 s.", "Its runs, timed or not, include those on the perfect crystal, and any on an element, but not those behind its hull of competing phases."]}}